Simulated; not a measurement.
{"formula": "Ca2FeGe2", "space_group": "C2/m", "property": "altermagnetism and spin splitting", "method": {"name": "r²SCAN", "program": "dft", "known_error": "Its classing of a given order agreed with a second analysis for all 137 antiferromagnets in our tests, so it is as sure as the calculated order and structure."}, "notes": ["In the calculated order, spins are opposed in half of the Fe–Fe pairs at 3.34 Å and in all at 4.37 Å. The real crystal's pattern can be another.", "The remaining notes are on the crystal's structure and ground state.", "r²SCAN puts the magnetic metals Cr, Fe and Co too low in energy beside many of their compounds, so one that has been made can seem unstable, most of all where that element is among its competing phases.", "r²SCAN can give a metal moments that are too large, or that the real one lacks, and can choose the wrong order."], "caution": "The crystal's structure or ground state is in some doubt; see the notes after the results.", "structure": {"cell": {"a": 10.876, "b": 4.371, "c": 10.428, "beta": 119.33}, "sites": [["Ca", "4i", 0.0028, 0, 0.1715], ["Ca", "4i", 0.1834, 0, 0.6039], ["Fe", "4i", 0.2792, 0, 0.133], ["Ge", "4i", 0.3453, 0, 0.9315], ["Ge", "4i", 0.5079, 0, 0.3774]], "relaxed_in": "r²SCAN", "starting_structure": "a calculated one from the Alexandria database"}, "values": {"is_altermagnet": false, "largest_spin_moment_within_a_sphere_μB": 2.84}, "ground_state": {"method": "r²SCAN", "program": "dft", "energy_above_hull_meV_per_atom": 102, "magnetic_order": "antiferromagnetic"}, "notes_on_the_results": {"notes": ["It isn't an altermagnet, since a translation takes one spin's atoms to the other's, which makes the two spins' bands the same at every k-point. None of the orders that were searched is one.", "The remaining notes are on the crystal's structure and ground state.", "In its magnetic order, a distortion strains the crystal by up to 0.4% and shifts atoms by up to 0.03 Å, which is averaged out in the structure that is given."]}}